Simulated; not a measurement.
{"formula": "TaVB", "space_group": "Pnma", "property": "relaxed structure and formation energy", "method": {"name": "r²SCAN", "program": "dft", "known_error": "On alloys and other crystals with few anions or none in our tests, it missed measured formation enthalpies by 0.05 eV per atom and volumes by 1.5% on average. Its competing phases and elements may have used any of our builds. Put on one zero, their energies agreed within 0.13 meV per atom in nine of ten, but about one magnetic run in fifty ended in another state."}, "notes": ["A learned potential took the relaxation's first steps, and DFT finished it. No distortion of lower symmetry was looked for, except any that an order of spins or orbitals brings, so the crystal may be unstable against one.", "The values with spin–orbit coupling rest on a further run, with no atom moved. All the others leave it out.", "The hull is built from a list of measured and predicted phases of these elements, in the same method. Most of those were relaxed by a learned potential and then loosely by DFT, which in a few left the potential's cell as it was.", "In our tests the cohesive energies of 22 transition metals missed by 0.4 eV per atom on average, and a compound carries its elements' errors in proportion.", "The states at the Fermi level are averaged over about 0.1 eV.", "The formation energy is relative to bcc Ta, bcc V and α-rhombohedral B.", "Our list of phases has no other structure of this formula, so none was compared."], "values": {"formation_energy_eV_per_atom": -0.653, "energy_above_hull_meV_per_atom": 51, "cohesive_energy_eV_per_atom": 6.93, "band_gap_eV": 0.0, "states_at_fermi_level_per_eV_per_atom": 0.54, "unenhanced_sommerfeld_coefficient_mJ_per_K2_per_mol_of_atoms": 1.28, "density_g_per_cm3": 11.22, "volume_Å3_per_atom": 11.97, "magnetic_order": "none", "formation_energy_with_spin_orbit_eV_per_atom": -0.653, "band_gap_with_spin_orbit_eV": 0.0, "states_at_fermi_level_with_spin_orbit_per_eV_per_atom": 0.55, "dimensions_of_bonding": 3, "is_polar": false, "nearest_neighbours_Å": {"V–B": 2.26, "Ta–B": 2.42}, "neighbours": {"Ta": "5 B (2 at 2.42, 2 at 2.45 and 1 at 2.67 Å), 6 V at 2.68 to 2.97 Å and 6 Ta (2 at 3.02, 2 at 3.19 and 2 at 3.26 Å)", "V": "4 B (2 at 2.26, 1 at 2.36 and 1 at 2.38 Å), 2 V at 2.43 Å and 6 Ta at 2.68 to 2.97 Å", "B": "4 V (2 at 2.26, 1 at 2.36 and 1 at 2.38 Å) and 5 Ta (2 at 2.42, 2 at 2.45 and 1 at 2.67 Å)"}, "lowest_mixture_of_other_formulas": [{"formula": "Ta2VB2", "space_group": "P4/mbm", "share_of_atoms": 0.694, "formation_energy_eV_per_atom": -0.822, "structure_is_by_analogy": true}, {"formula": "TaV2", "space_group": "P6_3/mmc", "share_of_atoms": 0.167, "formation_energy_eV_per_atom": -0.136, "structure_is_by_analogy": true}, {"formula": "V3B2", "space_group": "P4/mbm", "share_of_atoms": 0.139, "formation_energy_eV_per_atom": -0.796, "structure_is_from": "the Materials Project"}], "energy_above_that_mixture_meV_per_atom": 51}, "structure": {"cell": {"a": 6.068, "b": 3.187, "c": 7.429}, "sites": [["Ta", "4c", 0.0389, 0.25, 0.1699], ["V", "4c", 0.1344, 0.25, 0.5559], ["B", "4c", 0.2589, 0.25, 0.8591]], "relaxed_in": "r²SCAN", "before_relaxation": {"source": "a calculated one from the Alexandria database", "space_group": "Pnma", "cell": {"a": 6.086, "b": 3.207, "c": 7.452}, "sites": [["Ta", "4c", 0.0381, 0.25, 0.1698], ["V", "4c", 0.1346, 0.25, 0.5557], ["B", "4c", 0.2591, 0.25, 0.859]]}}, "notes_on_the_results": {"notes": ["The TaV₂ in the mixture lies 15 meV per atom below a measured form, which is in space group Fd-3m (COD 1527465).", "No lower state came from starting with parallel or opposed spins."]}, "run_times": {"relaxation_and_ground_state": ["The learned potential PET-OMat, first guess at the structure, which DFT may not use (12 atoms): 8 s on 4 vCPUs (AMD EPYC).", "r²SCAN single point, 8 runs (12 atoms): from 6 s (240 k-points, light settings) to 25 s (240 k-points, spin-polarised, light settings) on 4 vCPUs (AMD EPYC), summing to 1.9 min.", "r²SCAN single point, 3 runs (spin-polarised, light settings): from 8 s (12 atoms, 240 k-points) to 28 s (24 atoms, 120 k-points) on 16 vCPUs, summing to 61 s.", "r²SCAN relaxation, 2 runs (12 atoms): 10 s (270 k-points, 6 steps) and 10 s (600 k-points, 4 steps) on 16 vCPUs (AMD EPYC).", "r²SCAN single point with band energies (12 atoms, 320 k-points, bands at 276 k-points): 7 s on 16 vCPUs (AMD EPYC).", "r²SCAN single point with density of states (12 atoms, 162 k-points, 1,296-point k-mesh for the density of states): 7 s on 16 vCPUs (AMD EPYC).", "r²SCAN+SOC single point with density of states (12 atoms, 162 k-points, 1,296-point k-mesh for the density of states): 25 s on 16 vCPUs (AMD EPYC).", "Together these used 40 vCPU-minutes."]}}